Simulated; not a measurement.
{"what": "The passage of one Mg atom through monolayer 1H-NbS₂ with no defect.", "series": ["Metals through monolayer 1H-NbS₂ with no defect (the metal changes)", "Mg through openings in monolayer 1H-NbS₂ (the opening changes)", "Mg through sheets with no defect (the sheet changes)"], "method": "Plane-wave PAW DFT in our DFT code, with a smooth cutoff about 330 eV, Gaussian smearing of 0.1 eV, a dipole correction and a search for lower electronic states at each minimum and top. Structures, and every value that names no other method, are from rev-vdW-DF2 on a shifted 2×2 k-mesh, at its own lattice constant. The values of r²SCAN+rVV10, RPBE are single points at those structures, and not their own minima or saddles. RPBE has no dispersion. In our tests r²SCAN+rVV10 made cells of this sheet magnetic with no guest, which is probably false and makes that method's values noisy. Each value under energies includes the change that rev-vdW-DF2 gave on a shifted 4×4 k-mesh. The periodic cell is neutral, with one guest, and the sheet free-standing, with no substrate, metal film or field. Energies are static, with no zero-point or thermal terms, and with collinear spin and no spin–orbit coupling.", "search": "The learned potential PET-MAD-S 1.6 proposed the structures: it dropped the atom on up to ten spots of each face (or of one, where they're alike) and put it at 16 random places in the sheet, all within 2.5 Å of the cell's middle, and relaxed 12 ways through, of which 3 had their minima relaxed in DFT. The minima and tops given here were then relaxed in rev-vdW-DF2, with every atom free and the cell fixed, the tops by a climbing elastic band. The atom was also dropped on any of the usual sites that those lacked in rev-vdW-DF2 itself. The path is the lowest over all those hops, which may be joined through copies by symmetry. Hops that looked far lower than the highest weren't climbed. No path was tried on which the atom stays behind in place of one of the sheet's, so a lower route may exist. The landings and the path were chosen on the coarser k-mesh. In choosing the deepest minimum, one more within 0.15 eV of the lowest was also compared on the finer one.", "lab_check": "The barriers are unchecked, as we found no measured one for a metal's passage through a known opening. Against related measurements, mostly on supported sheets or bulk crystals, r²SCAN+rVV10 missed two of our marks. Taking a top under the free atom's energy plus 0.3 eV as passable, it gave 4 of 5 reported outcomes (3 of them inferred with DFT's help), but not the only one that was blocked, Au at bilayer silica. For K on graphene it gave a binding 46% (0.46 eV) stronger, and a height just over 7% lower, than those on graphite, against marks of 25% and 7%. It met our marks on 6 bond lengths in graphene's holes (1.2% off on average; 4 are EXAFS fits of N-doped carbon powders) and on adatoms' sites and magnetism (5 of 6 right, but not Co's site).", "known_errors": "The search can miss a lower path or minimum. A second one, with other random starts and twice the effort, moved 5 of 58 random cases' barriers by over 0.1 eV: one down by 0.4 eV (53%), and four up by 8 to 14%. Another learned potential led DFT to a barrier over 0.1 eV lower in 2 of 27 (by 4 to 5%), and to such a deeper minimum in 1 of 28 (by 7% of its binding). Cells about twice as large moved 10 barriers by 0.05 eV on average (1.5% of their mean, but 45% of the smallest), and their binding energies by up to 7%, though the cases that depend most on the k-mesh weren't among them. In 4 cases VASP, on the same structures, differed by up to 0.02 eV in the barrier (at most 8%) and up to 0.13 eV in the binding energy (29% of that one).", "definitions": "A minimum counts if the guest has pulled none of the sheet's atoms from its place, or else only where no other was found. A landing is the lowest such one that an atom dropped from that side relaxed into, which can lie within the sheet, or at which the proposed paths stopped at over 2.1 Å from the middle on that side, if the way from there has the same top. A barrier is the path's top over that landing, so it leaves out the energy to get away again afterwards. The binding energy is the free atom's and the empty sheet's, less that of the deepest minimum that counts, which needn't lie on the path. A height is over the sheet's middle plane, as that lies about the atom. The solid metal is hcp Mg.", "empty_sheet": {"cell": "Nb16S32", "unstrained_lattice_constant_A": 3.332, "faces_are_alike": true, "widest_straight_channel_radius_to_the_nuclei_A": 1.91, "cell_moment_muB": {"rev-vdW-DF2": 0.0, "r²SCAN+rVV10": 0.0, "RPBE": 0.03}, "work_function_of_the_upper_face_eV": 6.26}, "free_atom_moment_muB": {"rev-vdW-DF2": 0.0, "r²SCAN+rVV10": 0.0, "RPBE": 0.0}, "energies": {"barrier_from_above_eV": {"rev-vdW-DF2": 4.11, "r²SCAN+rVV10": 4.41, "RPBE": 3.81}, "binding_energy_eV": {"rev-vdW-DF2": 2.9, "r²SCAN+rVV10": 3.03, "RPBE": 2.44}, "top_over_the_free_atom_eV": {"rev-vdW-DF2": 1.21, "r²SCAN+rVV10": 1.37, "RPBE": 1.37}, "deepest_minimum_over_the_solid_metal_eV": {"rev-vdW-DF2": -1.53}, "top_over_the_solid_metal_eV": {"rev-vdW-DF2": 2.58}}, "agreement": {"barrier_from_above": "The 3 functionals span 0.60 eV (15% of rev-vdW-DF2's value), and agree on the sign.", "binding_energy": "The 3 functionals span 0.59 eV (20% of rev-vdW-DF2's value), and agree on the sign.", "top_over_the_free_atom": "The 3 functionals span 0.16 eV (13% of rev-vdW-DF2's value), and agree on the sign."}, "rates": {"about": "log₁₀ of the passages a second of an atom at the upper landing, by Arrhenius's law with an assumed, and not calculated, attempt frequency of 10¹³ per second. It leaves out getting away on the far side, and the atom's leaving by easier ways.", "at_100_C": {"rev-vdW-DF2": -42.5, "r²SCAN+rVV10": -46.6, "RPBE": -38.5, "spread_in_decades": 8.1}, "at_400_C": {"rev-vdW-DF2": -17.8, "r²SCAN+rVV10": -20.0, "RPBE": -15.5, "spread_in_decades": 4.5}}, "landing_from_above": {"height_A": 2.83, "nearest_neighbours_A": {"S": [2.35, 2.35, 2.35]}, "guest_hirshfeld_moment_muB": 0.0, "guest_bader_charge_e": 1.6, "largest_move_of_a_sheet_atom_A": 0.09, "cell_moment_muB": {"rev-vdW-DF2": 0.0, "r²SCAN+rVV10": 0.14, "RPBE": 0.19}, "work_function_of_the_upper_face_eV": 5.24}, "top_of_the_path": {"height_A": -0.91, "nearest_neighbours_A": {"S": [2.29, 2.41, 2.52, 2.55], "Nb": [2.74, 3.06, 3.13]}, "guest_hirshfeld_moment_muB": 0.0, "guest_bader_charge_e": 1.62, "sheet_bonds_opened": ["Nb–S from 2.47 to 4.32 Å", "Nb–S from 2.48 to 3.54 Å", "Nb–S from 2.48 to 4.05 Å", "Nb–S from 2.47 to 4.30 Å"], "largest_move_of_a_sheet_atom_A": 2.01, "cell_moment_muB": {"rev-vdW-DF2": 0.0, "r²SCAN+rVV10": 0.59, "RPBE": 0.0}, "work_function_of_the_upper_face_eV": 5.73, "energy_of_bending_the_sheet_alone_eV": 4.95}, "path": {"about": "From above to below, in rev-vdW-DF2, without the finer mesh. Energies count from the landing from above, and the images' include the smearing's entropy.", "steps": [{"minimum_eV": 0.0, "height_A": 2.83, "nearest_neighbours_A": {"S": [2.35, 2.35, 2.35]}}, {"hop": "not climbed, as it looked far lower than the highest"}, {"minimum_eV": 0.02, "height_A": 2.96, "nearest_neighbours_A": {"S": [2.39, 2.39, 2.39], "Nb": [3.02]}}, {"hop": "a copy of another by symmetry", "top_eV": 4.15, "images_height_A": [2.96, 2.58, 0.9, -0.12, -0.91, -2.1, -2.6, -2.95, -2.83], "images_eV": [0.03, 1.96, 3.6, 4.05, 4.16, 3.12, 1.49, 0.09, 0.0], "images_cell_moment_muB": [0, 0, 0, 0, 0, 0, 0, 0, 0]}, {"minimum_eV": 0.0, "height_A": -2.83, "nearest_neighbours_A": {"S": [2.35, 2.35, 2.35]}}], "higher_paths_tops_eV": [4.18, 4.24]}, "structures": {"about": "Cartesian positions in Å, from rev-vdW-DF2, of the guest and of 24 of the sheet's atoms about its way.", "cell": [[13.329, 0.0, 0.0], [-6.664, 11.543, 0.0], [0.0, 0.0, 17.0]], "empty": ["Nb 0.02 1.92 0.00", "S 1.66 0.96 1.58", "S 1.66 0.96 -1.58", "S -0.01 3.85 1.56", "S -0.01 3.85 -1.56", "Nb 3.37 -3.85 0.00", "Nb 1.66 -0.95 0.00", "S 3.32 -1.92 1.56", "S 3.32 -1.92 -1.56", "Nb 3.31 1.93 0.00", "S 4.99 0.97 1.55", "S 4.99 0.97 -1.55", "Nb 5.02 -0.99 0.00", "S -3.34 -1.92 1.56", "S -3.34 -1.92 -1.56", "Nb -3.35 1.93 0.00", "S -1.67 0.96 1.55", "S -1.67 0.96 -1.55", "Nb -0.02 -3.84 0.00", "S 1.66 -4.81 1.55", "S 1.66 -4.81 -1.55", "Nb -1.66 -0.98 0.00", "S 0.00 -1.92 1.57", "S 0.00 -1.92 -1.57"], "landing_from_above": ["Mg 0.00 0.00 2.85", "Nb 0.00 1.97 -0.01", "S 1.72 0.99 1.59", "S 1.67 0.97 -1.50", "S 0.00 3.86 1.58", "S -0.01 3.85 -1.58", "Nb 3.31 -3.83 -0.01", "Nb 1.72 -0.99 -0.01", "S 3.35 -1.93 1.59", "S 3.34 -1.93 -1.59", "Nb 3.40 1.94 0.00", "S 5.03 0.96 1.57", "S 5.01 0.96 -1.58", "Nb 4.98 -0.95 -0.01", "S -3.34 -1.93 1.58", "S -3.34 -1.92 -1.58", "Nb -3.38 1.95 0.00", "S -1.72 0.99 1.59", "S -1.68 0.97 -1.51", "Nb 0.02 -3.92 0.00", "S 1.68 -4.83 1.57", "S 1.67 -4.82 -1.58", "Nb -1.71 -0.98 -0.01", "S 0.00 -1.98 1.58", "S 0.00 -1.94 -1.50"], "top_of_the_path": ["Mg 0.23 -0.04 -1.00", "Nb -0.40 2.20 1.00", "S 1.54 0.95 0.95", "S 2.00 1.08 -2.41", "S -0.06 4.22 2.08", "S -0.04 3.57 -1.05", "Nb 3.44 -4.02 -0.38", "Nb 2.67 -1.06 -1.74", "S 3.03 -1.81 0.57", "S 4.25 -2.49 -2.44", "Nb 3.41 1.93 -0.37", "S 4.79 0.86 1.35", "S 5.17 0.98 -1.81", "Nb 5.17 -0.98 -0.29", "S -3.68 -2.07 2.07", "S -3.13 -1.77 -1.05", "Nb -3.58 2.04 0.50", "S -2.06 1.16 2.43", "S -1.79 1.01 -0.79", "Nb 0.05 -3.94 -0.31", "S 1.67 -4.62 1.34", "S 1.70 -5.04 -1.78", "Nb -2.09 -0.78 0.97", "S -0.12 -1.88 1.10", "S 0.60 -2.16 -2.08"]}, "run_times": ["relaxation with rev-vdW-DF2 in our DFT code (3 atoms): 11 s on 8 vCPUs (AMD EPYC).", "starting structures, relaxed by the learned potential PET-MAD-S 1.6 (48 atoms): 43 s on 4 vCPUs (AMD EPYC).", "rev-vdW-DF2 relaxations in our DFT code, with searches for lower electronic states, 8 runs (48 to 49 atoms): 61 to 195 s each on 16 vCPUs (AMD EPYC, Intel Xeon).", "a search for resting places and paths, by the learned potential PET-MAD-S 1.6 (49 atoms): 828 s on 8 vCPUs (AMD EPYC).", "rev-vdW-DF2 climbing elastic band in our DFT code, with a search for lower electronic states at its top, 3 runs (49 atoms): 324 to 691 s each on 16 vCPUs (AMD EPYC, Intel Xeon).", "single points in our DFT code, with searches for lower electronic states, by rev-vdW-DF2, r²SCAN+rVV10, RPBE, 5 runs (1 to 49 atoms): 27 to 1,366 s each on 16 vCPUs (AMD EPYC, Intel Xeon, Intel Xeon 6975P-C).", "single points in our DFT code, with searches for lower electronic states, by rev-vdW-DF2 (48 atoms): 65 s on 16 vCPUs (AMD EPYC).", "rev-vdW-DF2 relaxation of the solid metal in our DFT code (2 atoms): 11 s on 8 vCPUs (Intel Xeon)."]}